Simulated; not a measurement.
{"formula": "HoBi(AsO4)2", "space_group": "I-4m2", "property": "refractive index and optical absorption", "method": {"name": "r²SCAN by independent particles, moved to HSE06's gap, without excitons, local fields, phonons or spin–orbit coupling", "program": "Our DFT code (and our DFT code for the ground state's spin–orbit coupling)", "known_error": "We have no test with 4f electrons held in the core, and in our tests on 54 other crystals with direct gaps over 1.2 eV, it missed the refractive index measured below the gap by 3% on average."}, "notes": ["If p, d or f levels of Bi form a band edge, spin–orbit coupling mixes them, which can shrink the spread between polarisations. The 4f electrons of Ho are held in the core, so every transition from or to them is missing, and the real crystal can absorb light below these onsets.", "The onsets share the error of HSE06's gap. In our tests on 56 compounds of Tl, Pb or Bi, HSE06 without spin–orbit coupling missed the measured gap by 0.5 eV on average, and was usually too wide.", "Coordinates of k are in the reciprocal axes of the conventional cell.", "The remaining notes are on the crystal's structure and ground state.", "Ho is calculated as trivalent, with its 4f electrons held in the core, so their moment and levels are left out. Its PAW file is pslibrary's, regenerated with an added f projector that was set by agreement with VASP.", "The gap in r²SCAN is usually too narrow, but the 4f levels that are left out, above all Pr's and Tb's, can really lie inside a wide gap, and make the real one narrower still.", "With spin–orbit coupling a gap in r²SCAN is usually too narrow, so it needn't be nearer the real one than the gap without."], "values": {"refractive_index_at_long_wavelengths": 1.94, "electronic_permittivity": 3.75, "refractive_index_at_589_nm": 1.97, "refractive_index_at_589_nm_by_polarisation": {"across c": 1.95, "along c": 2.02}, "birefringence_at_long_wavelengths": 0.077, "birefringence_at_589_nm": 0.075, "abbe_number": 34, "onset_of_direct_absorption_at_1_per_μm_eV": 4.72, "onset_above_band_gap_eV": 0.01, "onset_of_direct_absorption_at_10_per_μm_eV": 5.11, "direct_absorption_at_589_nm_per_μm": 0, "efficiency_of_an_ideal_solar_cell_0.5_μm_thick_by_direct_absorption_percent": 0.0}, "structure": {"cell": {"a": 7.155, "c": 6.353}, "sites": [["Ho", "2a", 0, 0, 0], ["Bi", "2c", 0, 0.5, 0.25], ["As", "2b", 0, 0, 0.5], ["As", "2d", 0, 0.5, 0.75], ["O", "8i", 0.1761, 0, 0.6774], ["O", "8i", 0.3161, 0, 0.0826]], "relaxed_in": "r²SCAN", "starting_structure": "a calculated one, made by putting other elements into a structure from the Materials Project or the Crystallography Open Database and relaxing it with the learned potential PET-OMat"}, "ground_state": {"method": "r²SCAN", "program": "Our DFT code, and our DFT code for spin–orbit coupling", "energy_above_hull_meV_per_atom": 16, "magnetic_order_without_4f_moments": "none"}, "notes_on_the_results": {"notes": ["Every transition is moved up by 0.84 eV, which makes the least direct gap 4.71 eV, as in HSE06. That is also its band gap.", "The transition across r²SCAN's least direct gap, at the zone-boundary point k = (0.5, 0.5, 0), is allowed: its Kane energy 2|p|²/m is 2.81 eV, as a mean over polarisations (4.2 across c and 0.00 along c).", "Some polarisation reaches 1 per μm at 4.71 eV, and at 5.43 eV all of them do, a spread of 0.72 eV. By axis, it is first reached at 4.71 eV across c and 5.43 eV along c.", "Up to 12 eV, the mean ε₂, smoothed by 0.1 eV, has 5 peaks, of which the lowest in energy and the most prominent are 2.1 at 5.7 eV, 3.8 at 7.1 eV, 5.1 at 8.7 eV and 4.4 at 10.0 eV.", "The mean indices, the absorption, its onsets and the efficiency are from n and k averaged over the three principal polarisations, whose permittivities are the eigenvalues of the complex tensor. The electronic permittivity is the mean of those eigenvalues in the static limit, and so needn't be the mean index squared.", "Spin–orbit coupling, which is left out, narrows the least direct gap by an estimated 0.47 eV, and may move the onsets by as much. That estimate is from r²SCAN's gaps with and without the coupling, in our DFT code.", "The remaining notes are on the crystal's structure and ground state.", "The earlier builds can't add it with PAW files that hold 4f electrons in the core. The two runs' gaps are 3.33 eV with the coupling and 3.87 eV without it, and the gap that is given adds that change to the ground state's own."]}, "run_times": {"this_property": ["Our DFT code, HSE06 single point with band energies (12 atoms, 32 k-points, bands at 1 k-point): 31 s on 16 vCPUs (Intel Xeon).", "Our DFT code, r²SCAN single point with independent-particle optics (12 atoms, 5×5×5 k-mesh, 93 bands, k·p interpolation between the k-points): 55 s on 4 vCPUs (Intel Xeon).", "Our DFT code, r²SCAN single point with independent-particle optics (12 atoms, 5×5×5 k-mesh, 1 k-point for the optics, 26 empty bands): 25 s on 4 vCPUs (Intel Xeon).", "Together these used 14 vCPU-minutes."]}}